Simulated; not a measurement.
{"formula": "La2NiIrO6", "space_group": "P2_1/c", "property": "surface energy and work function", "of": {"face": "(1 1 -3)", "termination": "O, with 3 O at 0.41 Å beneath it as cut"}, "method": {"name": "r²SCAN on a slab", "program": "dft", "known_error": "In our r²SCAN tests on four faces of Fe and Ni, work functions were 0.25 to 1.0 eV too low, and Fe's mean surface energy matched measurement; other magnets' are untested."}, "notes": ["The slab was started in the crystal's magnetic order, and no other was tried at the face.", "The surface stress is rough: in our test on one face of a metal, it went from 0.8 to 1.9 N/m with the mesh and the thickness.", "The moments are sizes, for each element's outermost atoms, however deep those lie. Each is within a sphere whose radius is about 0.4 of its atom's shortest bond, so a change in that bond at the face changes the value by that alone.", "The cut isn't flat, but goes round some atoms.", "The cut breaks 13.5 La–O (2.41 to 2.75 Å), 6.8 Ni–O (2.03 to 2.09 Å) and 2.3 Ir–O (2.00 Å) bonds per nm², for the two new faces together.", "The slab's atoms weren't shaken in DFT, so any distortion that orders the orbitals at the face may have been missed. In our tests with a U on six faces whose ions have a choice of orbitals, shaking lowered two surface energies, by 12 and 23%.", "The slab is bare and stoichiometric. A learned potential (PET-OMat) chose its cut and starting positions, from which r²SCAN relaxed it. A reconstruction may have been missed, and no other thickness was tried.", "The values leave out spin–orbit coupling.", "The remaining notes are on the crystal's structure and ground state.", "The ground state's two gaps alone don't show whether spin–orbit coupling has inverted the bands.", "Without a U, r²SCAN can turn an insulating oxide or halide with moments into a metal.", "The magnetic orders were compared without spin–orbit coupling, which is strong on Ir, and can change which is lowest.", "r²SCAN can give a metal moments that are too large, or that the real one lacks, and can choose the wrong order."], "caution": "Some of these results are doubtful; see the notes after them.", "structure": {"cell": {"a": 5.501, "b": 5.776, "c": 9.611, "beta": 125.58}, "sites": [["La", "4e", 0.2366, 0.0516, 0.7505], ["Ni", "2a", 0, 0, 0], ["Ir", "2d", 0.5, 0, 0.5], ["O", "4e", 0.1654, 0.2033, 0.458], ["O", "4e", 0.2553, 0.7038, 0.4546], ["O", "4e", 0.337, 0.027, 0.2531]], "relaxed_in": "r²SCAN", "starting_structure": "a calculated one from the Materials Project", "slab": {"atoms": 80, "thickness_A": 11.2, "surface_cell": {"a": 7.98, "b": 11.12, "gamma": 87.7}}}, "values": {"surface_energy_J_per_m2": 1.32, "work_function_eV": 4.51, "tensile_surface_stress_averaged_over_directions_N_per_m": 0.8, "outer_atoms_move_out_from_slab_middle_A": {"O": -0.17}, "moment_within_spheres_of_topmost_atoms_μB": {"Ir": {"least": 0.42, "greatest": 0.73}, "Ni": 1.49}, "their_moment_within_spheres_in_the_crystal_μB": {"Ir": 0.5, "Ni": 1.62}}, "ground_state": {"method": "r²SCAN", "program": "dft", "energy_above_hull_meV_per_atom": 0, "magnetic_order": "ferromagnetic"}, "notes_on_the_results": {"notes": ["The slab has a gap of 0.16 eV, at whose middle the Fermi level is taken.", "In r²SCAN+U (U = 2.4 eV on Ni) the crystal has a gap of 0.13 eV. Here it's relaxed and cut without the U, which our slabs keep only for closed shells, or for magnets with a clear gap. The slab's d or f electrons may still have settled in other orbitals than the crystal's, which isn't checked directly.", "Another cut of this face gives 1.38 J/m²."]}, "run_times": {"this_property": ["The learned potential PET-OMat, first guess at the structure, which DFT may not use (20 atoms): 9 s on 4 vCPUs (AMD EPYC).", "The learned potential PET-OMat, screening and relaxations of candidate slabs, 3 runs (at most 96 atoms): from 3.1 min (1 face) to 7.5 min (14 faces) on 16 vCPUs (AMD EPYC), summing to 15 min.", "r²SCAN relaxation in a fixed cell, 5 runs (spin-polarised, cell with vacuum, 7 steps): from 2.8 min (40 atoms, 35 k-points) to 6.2 min (80 atoms, 20 k-points) on 16 vCPUs (AMD EPYC), summing to 23 min.", "r²SCAN single point, 8 runs (spin-polarised): from 83 s (20 atoms, 840 k-points) to 9.8 min (40 atoms, 70 k-points, cell with vacuum) on 16 vCPUs (AMD EPYC), summing to 38 min.", "r²SCAN single point with band energies, 5 runs (spin-polarised, cell with vacuum): from 3.9 min (40 atoms, 70 k-points, bands at 29 k-points) to 20 min (40 atoms, 100 k-points, bands at 38 k-points) on 16 vCPUs (AMD EPYC), summing to 45 min.", "Together these used 32 vCPU-hours.", "These runs were for 5 cuts of its faces together."]}}